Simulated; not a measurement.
{"formula": "Ba2Mg(BO3)2", "space_group": "R-3m", "property": "point defect", "of": {"defect": "K on Ba's site"}, "method": {"name": "r²SCAN supercell at one k-point, searched from several starting structures in PBEsol, relaxed in VASP, given its energies by single points in our DFT code, corrected for its size, and set against HSE06's band edges", "program": "VASP 6.6.1 for the supercells' structures, with our DFT code for their energies, our DFT code for the band edges and the permittivity, and pydefect 0.10.1 for the correction", "known_error": "Twenty-four acceptors' levels were 0.26 eV from measured ones on average, and mostly too deep, and localised holes were up to 0.8 eV too deep; formation energies were 0.5 eV off for Schottky and Frenkel pairs, nearly all in halides, and a like calculation of neutral oxygen vacancies was 0.8 eV off. All those tests but the oxygen vacancies' had VASP's energies for the supercells, and not our DFT code's. The cells weren't relaxed again in our DFT code, which would usually change the energies only slightly. A capture's relaxation and emission peak are more sensitive to that."}, "notes": ["Charges from +1 to −1 were calculated, in a supercell of 66 atoms whose images lie 9.9 Å apart. There, at one mean-value k-point, away from Γ, VASP relaxed eight defect structures with PBEsol, and then, with r²SCAN, the best at each charge that the defect held. A relaxation stops, often at its first step in the second functional, once it is predicted to gain under 4 meV more in the first or 8 meV in the second, and that gain is counted. One that runs out of steps may have up to 50 meV left. The size correction (after Kumagai and Oba) uses a static permittivity of 10.7 to 12.5 by axis.", "The remaining notes are on the crystal's structure and ground state.", "The gap in r²SCAN is typically 20 to 30% too narrow, by our tests."], "caution": "Some of these results are doubtful; see the notes after them.", "structure": {"cell": {"a": 5.352, "c": 16.563}, "sites": [["Ba", "6c", 0, 0, 0.2238], ["Mg", "3a", 0, 0, 0], ["B", "6c", 0, 0, 0.4101], ["O", "18h", 0.1495, 0.8505, 0.5908]], "relaxed_in": "r²SCAN", "starting_structure": "a measured one from the Crystallography Open Database"}, "values": {"host_band_gap_eV": 6.61, "stable_charges": [0, -1], "further_charges_may_be_stable": true, "transition_levels": [{"charges": "0/-1", "above_valence_band_eV": 0.99, "below_conduction_band_eV": 5.62, "kind": "hole localised at the defect"}], "formation_energy_with_fermi_level_at_valence_band_top_eV": {"0": 1.16, "-1": 2.15}, "formation_energy_with_fermi_level_in_mid_gap_eV": -1.16, "growth_for_these_energies": {"favours_the_defect": "most", "chemical_potentials_from_elements_at_0_K_eV": {"K": -1.98, "Ba": -5.17}, "in_equilibrium_with": ["O₂ gas at 1000 K and 1 bar", "solid MgO from the Materials Project", "solid KBO₂ from the Materials Project"]}, "unpaired_electrons": {"0": 1, "-1": 0}, "capture_of_a_carrier": {"charge_before": 0, "captures": "electron", "zero_phonon_line_eV": 5.62, "relaxation_energy_eV": 1.05, "mean_phonon_energy_meV": 79, "huang_rhys_factor": 13.3, "classical_barrier_to_nonradiative_capture_eV": 4.94, "emission_peak_if_radiative_eV": 4.57, "emission_width_at_300_K_eV": 0.71}}, "ground_state": {"method": "r²SCAN", "program": "our DFT code", "energy_above_hull_meV_per_atom": 0, "magnetic_order": "none"}, "notes_on_the_results": {"notes": ["Aligned by the mean electrostatic potential, HSE06's valence-band top lies 0.86 eV below r²SCAN's, and its conduction-band bottom 0.24 eV above r²SCAN's, whose gap is 5.50 eV with the supercell's settings. Unless it is said below, a deep level stays put while those edges move, so its depth changes by that edge's shift.", "The formation energies and levels are from single points in our DFT code with r²SCAN, at the same k-point, on the structures that VASP relaxed: the perfect cell's and the defect's at a charge of −1, and also as the trapped hole distorts it. The elements' energies are our DFT code's too, as the chemical potentials are. The structures, the spins, the orbitals that decide which states count and the relaxation that follows a capture are VASP's. So are r²SCAN's own gap and band edges above, and the energy by which the perfect crystal traps a carrier, which therefore compares only roughly with the energies here.", "At the level (0/−1) the hole is localised on a pair of O that were 2.41 Å apart. Its energy is taken from the orbital that it empties, in the distorted cell with that orbital filled, since r²SCAN would spread it out, and moves with the valence-band top from r²SCAN to HSE06. It isn't known whether the defect can turn positive, since no starting structure put a second hole into the first one's distortion.", "At a charge of −1, it has 12 O at 2.74 to 3.32 Å and 4 B at 2.98 to 3.13 Å, where Ba had 12 O at 2.74 to 3.37 Å and 4 B at 3.08 to 3.14 Å. At a charge of 0 the defect has the localised hole. It is shared by two O, which close from 2.41 to 2.26 Å and hold 42% of its orbital each.", "At a charge of 0 the defect can capture an electron from the conduction-band bottom, which frees 5.62 eV. The atoms then move, by 2.6 amu^½ Å in mass-weighted distance, and give 1.05 eV to phonons, so the emission peaks at 4.57 eV. Of that relaxation, 0.37 eV is the correction for the cell's size, mostly for the ions' polarisation beyond it. The motion and its forces are only those within the cell. By the forces that set off that motion, the phonons' mean energy is 79 meV, and so the Huang–Rhys factor is 13. That makes the band 0.68 eV wide at half its height in the cold, and 0.71 eV at 300 K. The two states' parabolas cross 4.9 eV up, which is the classical barrier to capture without light. Any error in HSE06's gap passes into these energies. Stiff modes rule the phonons' mean energy, so the Huang–Rhys factor is a lower bound. The electron is taken from its band's edge, though by this method it first traps itself in this crystal, by 0.84 eV, which would lower the zero-phonon line by as much. In our tests in GaN, this method's emission peaks were 0.15 to 0.9 eV too low.", "By this method a hole also traps itself in the perfect crystal, by 0.44 eV, so no more than the rest of its depth binds it to the defect.", "O₂ is taken as no richer than at 1000 K and 1 bar, and all else is at 0 K. With the Fermi level less than 4.46 eV below the conduction-band bottom its energy is below zero, so it would form until it had pushed the Fermi level back.", "Only the nearest neighbours are listed, so longer bonds may be left out. HSE06 often makes so wide a gap too narrow, by a few tenths of an eV or, in the widest, by over 2 eV, so levels may lie further from one edge or both than is given, and one just inside the true gap may be missed. The edges' error also passes into the formation energies of charged states, and of those with a shallow or localised carrier."]}, "run_times": {"this_property": ["Our DFT code, r²SCAN single point (11 atoms, 108 k-points): 3 s on 4 vCPUs (AMD EPYC 9R45).", "Our DFT code, HSE06 single point with band energies (11 atoms, 50 k-points, bands at 1 k-point): 16 s on 16 vCPUs (AMD EPYC).", "Our DFT code, r²SCAN single point with band energies (11 atoms, 196 k-points, bands at 4 k-points): 7 s on 4 vCPUs (AMD EPYC).", "Our DFT code, r²SCAN DFPT Γ-point phonons, permittivity and Born charges with their ground state (11 atoms, 108 k-points, further k-points of its own for the field's response): 48 s on 4 vCPUs (Intel Xeon 6975P-C).", "pydefect, finite-size charge corrections, 18 runs: 2 to 4 s each on 4 vCPUs, summing to 49 s.", "Our DFT code, r²SCAN single point, 3 runs (66 atoms, 1 k-point): from 14 s to 18 s (both of those: charged cell) on 4 vCPUs, summing to 47 s.", "Our DFT code, r²SCAN single point with band energies (11 atoms, 196 k-points, bands at 16 k-points): 15 s on 4 vCPUs (Intel Xeon).", "Its runs, timed or not, include those on the perfect crystal, and any on an element, but not those behind its hull of competing phases."]}}